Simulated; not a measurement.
{"formula": "Sc2RuIn3", "space_group": "P6_3/mmc", "property": "relaxed structure and formation energy", "method": {"name": "r²SCAN", "program": "dft", "known_error": "On alloys and other crystals with few anions or none in our tests, it missed measured formation enthalpies by 0.05 eV per atom and volumes by 1.5% on average. Its competing phases and elements may have used any of our builds. Put on one zero, their energies agreed within 0.13 meV per atom in nine of ten, but about one magnetic run in fifty ended in another state."}, "notes": ["A learned potential took the relaxation's first steps, and DFT finished it. No distortion of lower symmetry was looked for, except any that an order of spins or orbitals brings, so the crystal may be unstable against one.", "The hull is built from a list of measured and predicted phases of these elements, in the same method. Most of those were relaxed by a learned potential and then loosely by DFT, which in a few left the potential's cell as it was.", "In our tests the cohesive energies of 22 transition metals missed by 0.4 eV per atom on average, and a compound carries its elements' errors in proportion.", "The states at the Fermi level are averaged over about 0.1 eV.", "The formation energy is relative to hcp Sc (ferromagnetic in r²SCAN, unlike the real metal; the moments lower that metal by about 40 meV per Sc atom), hcp Ru and tetragonal In.", "Our list of phases has no other structure of this formula, so none was compared."], "caution": "Some of these results are doubtful; see the notes after them.", "values": {"formation_energy_eV_per_atom": -0.37, "energy_above_hull_meV_per_atom": 131, "cohesive_energy_eV_per_atom": 3.96, "band_gap_eV": 0.0, "states_at_fermi_level_per_eV_per_atom": 0.55, "unenhanced_sommerfeld_coefficient_mJ_per_K2_per_mol_of_atoms": 1.3, "density_g_per_cm3": 7.17, "volume_Å3_per_atom": 20.65, "magnetic_order": "ferromagnetic", "kind_of_order_is_decided_in_this_method": false, "net_moment_μB_per_formula_unit": 0.65, "dimensions_of_bonding": 3, "is_polar": false, "nearest_neighbours_Å": {"Ru–In": 2.76, "Sc–In": 3.14}, "neighbours": {"Sc": "9 In (3 at 3.14 and 6 at 3.34 Å), 3 Ru at 3.31 Å and 4 Sc (3 at 3.41 and 1 at 3.51 Å)", "Ru": "6 In at 2.76 Å and 6 Sc at 3.31 Å [icosahedron]", "In": "2 Ru at 2.76 Å, 4 In (2 at 2.83 and 2 at 2.85 Å) and 6 Sc (2 at 3.14 and 4 at 3.34 Å) [icosahedron]"}, "lowest_mixture_of_other_formulas": [{"formula": "Sc2RuIn", "space_group": "P4/mmm", "share_of_atoms": 0.444, "formation_energy_eV_per_atom": -0.655}, {"formula": "ScIn2", "space_group": "Cmmm", "share_of_atoms": 0.333, "formation_energy_eV_per_atom": -0.467, "structure_is_from": "the Materials Project"}, {"formula": "RuIn3", "space_group": "P4_2/mnm", "share_of_atoms": 0.222, "formation_energy_eV_per_atom": -0.243, "structure_is_from": "the Materials Project"}], "energy_above_that_mixture_meV_per_atom": 131}, "structure": {"cell": {"a": 5.681, "c": 8.868}, "sites": [["Sc", "4f", "1/3", "2/3", 0.0523], ["Ru", "2a", 0, 0, 0], ["In", "6h", 0.833, 0.666, 0.25]], "relaxed_in": "r²SCAN", "before_relaxation": {"source": "a calculated one from the Alexandria database", "space_group": "P6_3/mmc", "cell": {"a": 5.708, "c": 8.928}, "sites": [["Sc", "4f", "1/3", "2/3", 0.052], ["Ru", "2a", 0, 0, 0], ["In", "6h", 0.8328, 0.6656, 0.25]]}}, "notes_on_the_results": {"notes": ["The relaxed crystal is itself among the listed phases, one built by analogy with a form of Sc₂RuAl₃.", "The magnetic order is undecided, since the lowest states are too close to rank with confidence. DFT often gives a metal weak moments that the real one lacks, so this one's may not be real."]}, "run_times": {"relaxation_and_ground_state": ["The learned potential PET-MAD, first guess at the structure, which DFT may not use (12 atoms): 13 s on 4 vCPUs (Intel Xeon).", "r²SCAN single point, 7 runs (12 atoms): from 12 s (144 k-points, light settings) to 63 s (144 k-points, spin-polarised, light settings) on 4 vCPUs (Intel Xeon), summing to 3.6 min.", "r²SCAN single point, 7 runs (spin-polarised): from 7 s (24 atoms, 72 k-points, light settings) to 73 s (24 atoms, 300 k-points) on 16 vCPUs, summing to 3.9 min.", "r²SCAN relaxation (12 atoms, 245 k-points, spin-polarised, 5 steps): 25 s on 16 vCPUs (Intel Xeon).", "r²SCAN single point with band energies (12 atoms, 600 k-points, bands at 95 k-points, spin-polarised): 15 s on 16 vCPUs (AMD EPYC).", "Together these used 88 vCPU-minutes."]}}